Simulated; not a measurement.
{"formula": "Ti3IrPtIn3", "space_group": "P-6", "property": "electric field gradients and quadrupole couplings", "method": {"name": "r²SCAN", "program": "dft", "known_error": "These runs use the DFT code's usual PAW data, as the ground state did."}, "notes": ["The gradients are for atoms at rest. Vzz is the tensor's principal value of largest size. A coupling is the size of eQVzz/h, for the isotope's tabulated quadrupole moment Q (Stone, IAEA, INDC(NDS)-0833, 2021).", "Spin–orbit coupling is left out, which can move the gradients at and beside Ir, Pt and In. In our tests it moved some heavy elements' by next to nothing, and Bi's in Bi₂Se₃ by over half.", "We haven't compared a gradient at Pt with measurement, so the known error doesn't cover it."], "caution": "Some of these results are doubtful; see the notes after them.", "values": {"sites": {"Ti": {"Vzz_1e21_V_per_m2": 5.23, "asymmetry": 0.07, "isotope": "49Ti", "quadrupole_coupling_size_MHz": 31.2, "highest_NQR_line_MHz": 6.69}, "Ir": {"Vzz_1e21_V_per_m2": 12.5, "asymmetry": 0.58, "Vzz_axis": "along c", "isotope": "191Ir", "quadrupole_coupling_size_MHz": 247, "highest_NQR_line_MHz": 130}, "Pt": {"Vzz_1e21_V_per_m2": 8.43, "asymmetry": 0.24}, "In": {"Vzz_1e21_V_per_m2": -8.37, "asymmetry": 0.06, "isotope": "115In", "quadrupole_coupling_size_MHz": 156, "highest_NQR_line_MHz": 26.0}}}, "structure": {"cell": {"a": 7.389, "c": 3.025}, "sites": [["Ti", "3j", 0.0744, 0.3245, 0], ["Ir", "1b", 0, 0, 0.5], ["Pt", "1d", "1/3", "2/3", 0.5], ["In", "3k", 0.4316, 0.3361, 0.5]], "relaxed_in": "r²SCAN", "starting_structure": "a calculated one from the Open Quantum Materials Database"}, "ground_state": {"method": "r²SCAN", "program": "dft", "energy_above_hull_meV_per_atom": 2, "magnetic_order": "ferrimagnetic", "kind_of_order_is_decided_in_this_method": false}, "notes_on_the_results": {"notes": ["By Löwdin's projections in the DFT code, Ir's d orbitals hold 7.99 electrons, and dxy + dx²−y² − (dxz + dyz)/2 − dz² is +0.13, with z along the axis of Vzz. These counts move charge from anions to cations, so they compare only between sites with like neighbours, and to about 0.03 electron. A positive imbalance makes Vzz more positive, but uneven p orbitals, which aren't counted, often outweigh it.", "The gradient at Pt is what is left of large parts that cancel.", "The gradient at Ir is less sure than the known error says.", "At Ti, Pt and In, a coarser mesh of k-points may change the gradient by up to a quarter, or by 0.04 × 10²¹ V/m² where it is small.", "The gradients are those of the magnetic state, whose order, uneven filling of the orbitals or slight distortion can give a site a gradient or an asymmetry that the structure's symmetry forbids. Where it makes a site's atoms differ, the largest is given. Vzz runs from +4.83 to +5.23 at Ti and from −8.37 to −8.03 at In. An NQR line leaves out the hyperfine field of that order, which would split it.", "The remaining notes are on the crystal's structure and ground state.", "DFT often gives a metal weak moments that the real one lacks, so this one's may not be real.", "In its magnetic order, a distortion strains the crystal by up to 0.3% and shifts atoms by up to 0.03 Å, which is averaged out in the structure that is given."]}, "run_times": {"this_property": ["r²SCAN single point with electric field gradients (8 atoms, 2,904 k-points, spin-polarised): 6.8 min on 16 vCPUs (Intel Xeon).", "r²SCAN single point with electric field gradients on a coarser k-mesh as a check (8 atoms, 1,320 k-points, spin-polarised): 6.4 min on 16 vCPUs (Intel Xeon).", "r²SCAN single point (8 atoms, 768 k-points, spin-polarised): 78 s on 16 vCPUs (AMD EPYC).", "Together these used 3.9 vCPU-hours."]}}